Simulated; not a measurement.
{"formula": "Ni2CoV3(PO4)6", "space_group": "P1", "property": "Bader charges", "method": {"name": "r²SCAN+U (U = 2.4 eV on Ni, 2.3 eV on Co and 1 eV on V), with Bader's analysis of the density", "program": "our DFT code", "known_error": "In our tests on over 100 crystals, our DFT code's and VASP's mean charges of an element differed by 0.01 e in the median, and by about 0.3 e at most, in perchlorates, where our DFT code's match a calculation with all the electrons."}, "notes": ["Sites are numbered by element in the order of the structure's list, and are given only where an element's atoms differ by 0.05 e or more.", "A Bader charge is not an oxidation state: in a salt it's usually smaller, and in an alloy it also counts how the atoms share the space.", "Our own script averages the atoms' charges, and gives any maximum of the density on a bond between two like atoms of a non-metal or metalloid to those atoms.", "The remaining notes are on the crystal's structure and ground state.", "In our tests on oxides, the gap in r²SCAN with a U missed measured ones by 0.5 eV on average, and was about as often too wide as too narrow.", "r²SCAN+U can choose the wrong magnetic order, or give one to a crystal that really has none.", "With a U, an order of the d orbitals can distort a crystal far more than it really does."], "caution": "The crystal's structure or ground state is in some doubt; see the notes after the results.", "structure": {"cell": {"a": 8.324, "b": 8.331, "c": 8.331, "alpha": 61.52, "beta": 61.56, "gamma": 61.49}, "sites": [["Ni", "1a", 0, 0, 0], ["Ni", "1a", 0.4988, 0.4998, 0.5005], ["Co", "1a", 0.858, 0.8622, 0.8628], ["V", "1a", 0.1429, 0.1434, 0.1429], ["V", "1a", 0.3565, 0.3569, 0.3582], ["V", "1a", 0.6447, 0.6456, 0.6447], ["P", "1a", 0.0467, 0.4572, 0.7543], ["P", "1a", 0.2531, 0.9576, 0.5434], ["P", "1a", 0.4565, 0.7532, 0.0481], ["P", "1a", 0.5424, 0.2553, 0.9577], ["P", "1a", 0.7541, 0.0462, 0.4562], ["P", "1a", 0.9562, 0.5428, 0.2551], ["O", "1a", 0.0206, 0.6112, 0.8143], ["O", "1a", 0.0571, 0.2568, 0.9154], ["O", "1a", 0.0968, 0.96, 0.736], ["O", "1a", 0.1105, 0.4829, 0.3416], ["O", "1a", 0.186, 0.9985, 0.3804], ["O", "1a", 0.2464, 0.4276, 0.5919], ["O", "1a", 0.2566, 0.9149, 0.0572], ["O", "1a", 0.3404, 0.1112, 0.4836], ["O", "1a", 0.3808, 0.1869, 0.9975], ["O", "1a", 0.4133, 0.7575, 0.5577], ["O", "1a", 0.4274, 0.5907, 0.2474], ["O", "1a", 0.4822, 0.3414, 0.1121], ["O", "1a", 0.5001, 0.6891, 0.8809], ["O", "1a", 0.556, 0.4157, 0.7579], ["O", "1a", 0.591, 0.2454, 0.4291], ["O", "1a", 0.6096, 0.8137, 0.024], ["O", "1a", 0.6888, 0.8798, 0.4986], ["O", "1a", 0.7362, 0.1, 0.9586], ["O", "1a", 0.7564, 0.5563, 0.4157], ["O", "1a", 0.8159, 0.0178, 0.6101], ["O", "1a", 0.8802, 0.4995, 0.6895], ["O", "1a", 0.9148, 0.0567, 0.2562], ["O", "1a", 0.9566, 0.7368, 0.1002], ["O", "1a", 0.9967, 0.3813, 0.1865]], "relaxed_in": "r²SCAN+U (U = 2.4 eV on Ni, 2.3 eV on Co and 1 eV on V)", "starting_structure": "a calculated one from the Materials Project"}, "values": {"mean_charges_e": {"Ni": 1.47, "Co": 1.53, "V": 2.31, "P": 3.9, "O": -1.45}, "charges_of_unlike_sites_e": {"O1": -1.52, "O2": -1.44, "O3": -1.5, "O4": -1.42, "O5": -1.41, "O6": -1.44, "O7": -1.44, "O8": -1.42, "O9": -1.42, "O10": -1.45, "O11": -1.44, "O12": -1.42, "O13": -1.4, "O14": -1.45, "O15": -1.45, "O16": -1.52, "O17": -1.39, "O18": -1.5, "O19": -1.45, "O20": -1.52, "O21": -1.4, "O22": -1.45, "O23": -1.5, "O24": -1.42}, "mean_basin_volumes_Å3": {"Ni": 10.2, "Co": 8.6, "V": 6.8, "P": 2.8, "O": 14.7}}, "ground_state": {"method": "r²SCAN+U", "program": "our DFT code", "energy_above_hull_meV_per_atom": 37, "magnetic_order": "ferrimagnetic", "kind_of_order_is_decided_in_this_method": false}, "notes_on_the_results": {"notes": ["The remaining notes are on the crystal's structure and ground state.", "The crystal's structure is within 0.1 Å of space group R3.", "The crystal's relaxation began in space group R3 with 36 atoms in the primitive cell, and didn't keep that symmetry.", "The magnetic order is undecided, since the lowest states are too close to rank with confidence."]}, "run_times": {"this_property": ["Our DFT code, r²SCAN+U single point with Bader charges (36 atoms, 144 k-points, spin-polarised): 6.1 min on 16 vCPUs (AMD EPYC)."]}}